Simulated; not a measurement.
{"formula": "CaCo5Zn7", "space_group": "Imm2", "property": "orbital make-up of the electronic states", "method": {"name": "r²SCAN, with Löwdin's projections of the states", "program": "our DFT code", "known_error": "In our tests on 61 crystals, our DFT code and VASP agreed within 0.05 eV on a centre and 1 point on a share nine times in ten, but another choice of orbitals often changes a share by 10 to 60% of itself, and typically moves a centre by 0.1 eV, or by 0.3 for an early metal's d and 0.7 for a metal's p."}, "notes": ["Our DFT code projects the states on free atoms' orbitals, made orthogonal by Löwdin's method, and our own script averages over energy, so counts and shares are approximate.", "A shell's centre is the mean energy of the middle 80% of its filled states, over all its element's atoms, and its marks are the means around their 10% and 90% points. Its count includes its share of the bonds, so a formally empty shell has one too.", "In our tests against measurement (in arXiv:1505.05245 and arXiv:2007.11150), r²SCAN put the d states of Zn and Cd 1.6 to 3.2 eV too high.", "Energies are from the Fermi level, and states are counted down to −12 eV, or −17 for Zn 3d. A shell may have gaps between its marks, so its centre is a mean and needn't be a level. Weight in a distant band can pull a mark far out, and the centre too.", "Densities of states are of both spins, and are converged to about 5%, except beside narrow peaks and in dips. Those at the Fermi level are averaged over about 0.1 eV, so beside a steep edge they take in its tail.", "The empty d shell of Ca is projected on for the shares, and not for the counts.", "The d shell of Ca is wide enough to take in part of the neighbours' states, so its weight at the Fermi level can be too high.", "The remaining notes are on the crystal's structure and ground state.", "r²SCAN puts the magnetic metals Cr, Fe and Co too low in energy beside many of their compounds, so one that has been made can seem unstable, most of all where that element is among its competing phases.", "r²SCAN can give a metal moments that are too large, or that the real one lacks, and can choose the wrong order."], "caution": "Some of these results are doubtful; see the notes after them.", "values": {"filled_shells": {"Co 3d": {"electrons_per_atom": 7.9, "centre_eV": -2.29, "lower_mark_eV": -4.1, "upper_mark_eV": -0.8}, "Zn 3d": {"electrons_per_atom": 10.0, "centre_eV": -7.49, "lower_mark_eV": -7.9, "upper_mark_eV": -7.0}}, "states_at_the_fermi_level_per_eV_per_atom": 0.27, "mean_states_per_eV_per_atom_in_ranges_from_the_fermi_level": {"−1.5 to 0 eV": 0.72, "−0.3 to 0 eV": 0.45, "0 to 0.3 eV": 0.39, "0 to 1.5 eV": 0.6}, "shares_at_the_fermi_level_percent": {"Co 3d": 38, "Ca 3d": 9, "Zn 3d": 1, "the rest": 52}, "states_at_the_fermi_level_per_eV_per_atom_of_its_element": {"Ca 3d": 0.31, "Co 3d": 0.27, "Zn 3d": 0.006}}, "structure": {"cell": {"a": 4.883, "b": 8.543, "c": 8.627}, "sites": [["Ca", "2a", 0, 0, 0], ["Co", "2b", 0, 0.5, 0.264], ["Co", "8e", 0.2478, 0.2455, 0.7599], ["Zn", "2a", 0, 0, 0.3376], ["Zn", "2a", 0, 0, 0.6677], ["Zn", "2b", 0, 0.5, 0.7363], ["Zn", "4d", 0, 0.282, 0.5067], ["Zn", "4d", 0, 0.3438, 0.0102]], "relaxed_in": "r²SCAN", "starting_structure": "a calculated one from the Alexandria database"}, "ground_state": {"method": "r²SCAN", "program": "our DFT code", "energy_above_hull_meV_per_atom": 41, "magnetic_order": "ferromagnetic"}, "notes_on_the_results": {"notes": ["Within 1.5 eV of the Fermi level the density of states, per eV and atom and averaged over about 0.1 eV, is highest (1.05) at +1.20 eV. It stays above half of that from +0.48 to +1.48 eV. Within 1.5 eV of the Fermi level it is lowest (0.27) at the Fermi level.", "The rest of the states lies in shells that aren't named, such as most elements' outer s, or in no orbital, as between the atoms. At the Fermi level it is so large that the named shells are a poor description. Most metals' empty p shells aren't projected on, so their neighbours' counts and shares take in part of that weight."]}, "run_times": {"this_property": ["Our DFT code, r²SCAN single point with density of states, 2 runs (13 atoms, 9×9×9 k-mesh, 16×16×16 k-mesh for the density of states, spin-polarised): 4.8 to 5.5 min each on 16 vCPUs (AMD EPYC).", "Of these, the runs added for the analysis of the shells (methods run: r²SCAN) used 88 vCPU-minutes.", "Of these, the runs added for the analysis of the Fermi level (methods run: r²SCAN) used 77 vCPU-minutes.", "A calculation may also rest on runs that weren't added for it."]}}